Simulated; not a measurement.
{"formula": "CaMnTe2", "space_group": "P-3m1", "property": "refractive index and optical absorption", "method": {"name": "r²SCAN+rVV10 by independent particles, moved to HSE06's gap, without excitons, local fields, phonons or spin–orbit coupling", "program": "dft", "known_error": "We have no test on magnets, and in our tests on 54 other crystals with direct gaps over 1.2 eV, it missed the refractive index measured below the gap by 3% on average."}, "notes": ["In a magnet one shift for all transitions is crude, and those within an ion's own shell, which colour many such crystals, are missing. If p, d or f levels of Te form a band edge, spin–orbit coupling mixes them, which can brighten a weak or forbidden transition, though not one that parity forbids, and can shrink the spread between polarisations.", "Spin–orbit coupling, which is left out, narrows the band gap by an estimated 0.06 eV, and may move the onsets by as much.", "The onsets share the error of HSE06's gap. In our tests on eight chalcogenides of divalent manganese, HSE06 missed the measured gap by 0.3 eV on average, and was about 1 eV too narrow in the one oxide.", "The remaining notes are on the crystal's structure and ground state.", "Without a U, the gap in r²SCAN+rVV10 of a compound with moments on an open d shell can be several times too narrow.", "r²SCAN+rVV10 can choose the wrong magnetic order, or give one to a crystal that really has none."], "caution": "Some of these results are doubtful; see the notes after them.", "values": {"refractive_index_at_long_wavelengths": 2.79, "electronic_permittivity": 7.79, "refractive_index_at_589_nm": 3.18, "refractive_index_at_589_nm_by_polarisation": {"across c": 3.18, "along c": 3.19}, "birefringence_at_long_wavelengths": 0.011, "birefringence_at_589_nm": 0.017, "abbe_number": null, "onset_of_direct_absorption_at_1_per_μm_eV": 2.36, "onset_above_band_gap_eV": 0.48, "onset_of_direct_absorption_at_10_per_μm_eV": 2.59, "direct_absorption_at_589_nm_per_μm": 0.034, "efficiency_of_an_ideal_solar_cell_0.5_μm_thick_by_direct_absorption_percent": 13.5}, "structure": {"cell": {"a": 4.265, "c": 7.151}, "sites": [["Ca", "1a", 0, 0, 0], ["Mn", "1b", 0, 0, 0.5], ["Te", "2d", "1/3", "2/3", 0.2749]], "relaxed_in": "r²SCAN+rVV10", "starting_structure": "a calculated one from the Alexandria database"}, "ground_state": {"method": "r²SCAN+rVV10", "program": "dft", "energy_above_hull_meV_per_atom": 60, "magnetic_order": "antiferromagnetic"}, "notes_on_the_results": {"notes": ["Every transition is moved up by 0.58 eV, which makes the least direct gap 1.97 eV, as in HSE06. The band gap in HSE06 is 1.87 eV, and without phonons nothing is absorbed between the two.", "The transition across r²SCAN+rVV10's least direct gap is forbidden or nearly so: its Kane energy 2|p|²/m is under 0.01 eV. The first transition at that point whose mean Kane energy is 1 eV or more lies 1.41 eV higher.", "Direct absorption that is under 1 per μm, but can still matter in a thick piece, begins at the least direct gap of 1.97 eV.", "Some polarisation reaches 1 per μm at 2.32 eV, and at 2.41 eV all of them do, a spread of 0.09 eV. By axis, it is first reached at 2.36 eV across c and 2.35 eV along c.", "Up to 9 eV, the mean ε₂, smoothed by 0.1 eV, has peaks of 11 at 4.6 eV and 12 at 5.5 eV.", "Light of 589 nm lies above the direct gap, so the index there is the real part of a complex one, which we haven't tested and which can change fast with the wavelength. The mean index rises by 0.4479 from 656 to 486 nm, for an Abbe number of 4.9, which doesn't count, since the crystal absorbs at or near those wavelengths.", "Sunlight (AM1.5G) offers 17.6 mA/cm² above the band gap of 1.87 eV, of which a film 500 nm thick on a mirror, with no reflection at its front, absorbs 9.4 by direct transitions. With only the radiative loss of a perfect absorber with that gap, a film's efficiency would be 13.5%.", "The order of its spins splits polarisations that the given structure makes alike, so the spread of the onsets is unsure, and the birefringence may owe something to that order."]}, "run_times": {"this_property": ["HSE06 single point with band energies (16 atoms, 18 k-points, bands at 7 k-points, spin-polarised): 86 s on 16 vCPUs (AMD EPYC).", "r²SCAN+rVV10 single point with independent-particle optics (16 atoms, 144 k-points, 234 bands, k·p interpolation between the k-points, spin-polarised): 3.1 min on 16 vCPUs (AMD EPYC).", "r²SCAN+rVV10 single point with independent-particle optics (16 atoms, 144 k-points, 1 k-point for the optics, 65 empty bands, spin-polarised): 54 s on 16 vCPUs (AMD EPYC).", "Together these used 87 vCPU-minutes."]}}